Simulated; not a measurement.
{"subject": "GaN with Mn on 2.78% of the Ga sites (1.2×10²¹ cm⁻³)", "series": ["Dopants on 2.78% of the Ga sites of GaN (1.2×10²¹ cm⁻³)", "Mn on Ga in GaN"], "host": {"name": "GaN", "space_group": "P6_3mc", "conventional_vectors_ang": {"a": [1.592, 2.757, 0.0], "b": [1.592, -2.757, 0.0], "c": [0.0, 0.0, -5.184]}, "about": "Its lattice was relaxed beforehand in our DFT code, with r²SCAN.", "conduction_edge_at": "Γ", "valence_edge_at": "Γ"}, "cell": {"about": "One neutral dopant in a periodic cell with the undoped lattice, so the dopants form an ordered array, all of them substitutional, with no pairs, clusters or compensating defects. It doesn't show whether so much can be dissolved, or how much of it would be active in a real sample. In particular, one neutral dopant can't form a negative DX centre by taking another's electron.", "formula": "Ga35N36Mn", "nearest_dopants_apart_ang": 9.6, "vectors_ang": [[4.776, -8.272, 0.0], [-4.776, -8.272, 0.0], [0.0, 0.0, -10.369]]}, "structure": {"method": "r²SCAN in VASP 6.6.1 (our patched build), on a k-mesh of 3×3×3, through Γ, with our own optimiser. PBEsol first relaxed 7 starts with no symmetry in a cell of 72 atoms: the dopant on its site, with its neighbours moved out or in, with a bond broken in either of two ways, and shaken. r²SCAN then relaxed the lowest few there, each with the symmetry that it nearly had, and the best once more with no symmetry and a bond stretched. That search was repeated in a cell of 32 atoms, where free electrons cost more, and its best form, if new, was tried too. A form with less symmetry is taken only if it's lower by about 0.03 eV. In r²SCAN, a dopant whose valence differs from the replaced atom's began with a moment, and unless one is given lost it, or was lower without it. A hybrid's own relaxation, which wasn't run, might trap a carrier that this leaves free.", "known_error": "The search can miss a lower form for a dopant with two or more spare electrons. ", "site": "Ga site, beside 4 N", "point_group": "3m", "keeps_the_site's_symmetry": true, "dopant's_move_ang": 0.0, "bonds_ang": ["N 1.970", "N 1.970", "N 1.970", "N 2.006"], "moment_bohr_magnetons": 4.0, "the_replaced_atom's_bonds_ang": ["N 1.946", "N 1.946", "N 1.946", "N 1.954"], "atoms_near_the_dopant_ang": ["Mn 0.000 0.000 0.000", "N 0.000 1.858 -0.657", "N -1.609 -0.929 -0.657", "N 1.609 -0.929 -0.657", "N 0.000 0.000 2.007", "Ga -1.590 -2.758 0.006", "Ga 1.594 2.756 0.006", "Ga 1.590 -2.758 0.006", "Ga 3.184 0.002 0.006", "Ga -1.594 2.756 0.006", "Ga -3.184 0.002 0.006", "Ga 0.000 1.837 2.606", "Ga -1.591 -0.918 2.606", "Ga 1.591 -0.918 2.606", "Ga 0.000 1.840 -2.604", "Ga -1.594 -0.920 -2.604", "Ga 1.594 -0.920 -2.604", "N 0.000 0.000 -3.235", "N 0.000 -3.676 -0.636", "N 3.184 1.838 -0.636", "N -3.184 1.838 -0.636", "N -1.592 -2.756 1.957", "N 1.591 2.757 1.957", "N 1.592 -2.756 1.957", "N 3.183 -0.001 1.957", "N -1.591 2.757 1.957", "N -3.183 -0.001 1.957"], "other_forms": [{"energy_over_it_eV": 1.33, "site": "Ga site, beside 4 N", "point_group": "3m", "keeps_the_site's_symmetry": true, "dopant's_move_ang": 0.02, "bonds_ang": ["N 1.903", "N 1.903", "N 1.903", "N 1.930"]}]}, "lattice_strain": {"method": "r²SCAN in VASP 6.6.1 (our patched build): the doped cell's stress, less the undoped cell's and corrected for the plane waves' cutoff and the forces left on its atoms, over the host's stiffness. This is the strain that would free the cell, to first order, averaged over the dopant's orientations. It includes the free carriers' own effect. The bands below are at the undoped lattice, and the gap's further change is the undoped host's under this strain, in r²SCAN.", "known_error": "Against measured lattices, for 17 dopants in Si, Ge, diamond, GaAs, GaSb and two oxides, the median error in the strain over the dopants' density was 0.25 Å³, or 9%, with every sign right, which passed our check. In those oxides, Nb's in SrTiO₃ was 1% too large, and Sn's in In₂O₃ 37% too small. It has no layered host.", "mean_linear_strain_percent": 0.058, "by_axis_percent": {"across c": 0.005, "along c": 0.164}, "linear_strain_over_the_dopants'_density_ang3": 0.47, "gap's_further_change_eV": -0.018}, "bands": {"method": "Each method is a self-consistent run in VASP 6.6.1 (our patched build) on the structure above, with a Gaussian smearing of 0.08 eV and no spin–orbit coupling. Our own script unfolds its orbitals by projecting them on the host's Bloch states. A doped cell's band edge is where most of the weight of the host's edge state has gone, so the dopant's own states may lie in the gap beyond it. Where the dopant splits degenerate states, an edge or valley is the mean of those that fold onto one k-point of the cell. Changes are from the same cell with no dopant, and an edge's own shift is against the mean potential at the cores of the host's atoms beyond the dopant's neighbours. A share on an atom is that of the weight within all the atoms' spheres. Carriers count as free where over half of their orbital (or 35%, if that gives a whole number of them) lies on the host's few states nearest the edge, or nearly all on its nearest dozen, and the edge itself holds some. Two filled orbitals that share one such state evenly count as one. The plane waves reach 430 eV, with the PAW files Ga_d_GW, Mn_pv and N_GW. The array folds host states near the conduction edge onto each other, and the dopant's self-consistent potential mixes them. The scattering potential is the root-mean-square matrix element between those that first become nearly level, about 1.21 eV from the edge and 0.61 Å⁻¹ apart, times the cell's volume. Where a second band is nearly level at the same wavevector, the mean includes the element with it too, which may be zero by symmetry. In the Born approximation the rate of scattering between them goes as its square. It isn't a mobility, and says nothing of scattering between other states. It's left out where the dopant mixes them strongly with further levels. Levels are from the doped cell's valence edge, and their ranges are over the k-points that were run. The dopant's own are the states with over a quarter of their weight on it, within the energies that were looked at. For these levels, an edge that isn't well defined is taken as the undoped cell's, aligned by the potential at the cores, or, in a cell with no free carriers or partly filled band, as its lowest empty level, if that is higher.", "known_error": "Which of a dopant's carriers are bound, and its own levels, weren't checked against measurements, and one dopant in a cell can't be a mixture of charge states. Mo on 6.25% of In₂O₃'s In sites has no free electrons here in HSE06, though measured Mo-doped films have 2 to 5×10²⁰ cm⁻³. In our tests on F in ZnO and Al in Si, a cutoff of 620 eV with finer grids moved the meta-GGAs' change of gap, Fermi level and mass by at most 1%. For Al in 54 atoms of Si, a finer k-mesh moved HSE06's by 3%, 1% and under 1%. The array's shape matters. For 147 dopants in two shapes of cell, scaled to one concentration, r²SCAN's change of gap differed by a median of 0.012 eV (28% of it), and for one in ten by over 0.04 eV, or more than its own size. ", "HSE06, a screened hybrid": {"k_mesh": "2×2×2, shifted off Γ", "spin": "It was started with a moment, and the array's moments are all parallel. An edge's level is the two spins' mean.", "outcome": "It gives no free carriers to the host's bands. The Fermi level lies in a partly filled band of the dopant's own making.", "moment_bohr_magnetons": {"cell": 4.0, "in_the_dopant's_sphere": 3.91, "in_its_neighbours'": -0.2}, "undoped_gap_eV": 3.199, "gap_change_eV": 0.131, "conduction_edge": {"shift_eV": 0.049, "weight_kept_percent": 99, "on_the_dopant_percent": 0.4, "minority_spin_over_majority_eV": 0.019}, "valence_edge": {"shift_eV": -0.083, "weight_kept_percent": 79, "on_the_dopant_percent": 1.3, "split_in_the_majority_spin_between": [{"shift_eV": -0.111, "weight_percent": 79}, {"shift_eV": 1.435, "weight_percent": 17}], "minority_spin_over_majority_eV": 0.057}, "conduction_band_at_the_level_that_one_electron_for_each_dopant_would_reach": {"slope_over_the_undoped_band's": 0.97, "with_only_the_seven_nearest_put_down_to_the_array": 0.97, "with_the_array's_own_slowing": 0.96, "weight_kept_percent": 95, "on_the_dopant_percent": 3.0, "mostly_in_its_shell": "d", "on_the_replaced_atom_when_undoped_percent": 1.0}, "scattering_potential_for_electrons_eV_ang3": 24.0, "impurity_bands_in_the_gap": [{"spin": "majority", "range_at_its_few_k_points_eV": [0.48, 0.62], "on_the_dopant_percent": 39, "on_its_neighbours_percent": 36, "can_hold_electrons": 1}, {"spin": "majority", "range_at_its_few_k_points_eV": [0.96, 1.52], "on_the_dopant_percent": 51, "on_its_neighbours_percent": 30, "can_hold_electrons": 1}, {"spin": "majority", "range_at_its_few_k_points_eV": [1.34, 1.52], "on_the_dopant_percent": 45, "on_its_neighbours_percent": 34, "can_hold_electrons": 1}], "dopant's_own_levels": [{"shell": "d", "lies": "in the gap", "spin": "majority", "mean_eV": 0.57, "range_eV": [0.5, 0.59], "filled_percent": 100, "on_the_dopant_percent": 39}, {"shell": "d", "lies": "in the gap", "spin": "majority", "mean_eV": 0.96, "range_eV": [0.96, 0.96], "filled_percent": 100, "on_the_dopant_percent": 53}, {"shell": "d", "lies": "in the gap", "spin": "majority", "mean_eV": 1.44, "range_eV": [1.39, 1.52], "filled_percent": 20, "on_the_dopant_percent": 45}, {"shell": "d", "lies": "in the conduction band", "spin": "minority", "mean_eV": 5.39, "range_eV": [5.14, 5.79], "filled_percent": 0, "on_the_dopant_percent": 67}], "energies_looked_at_eV": [-1.2, 6.8], "notes": ["Its k-mesh is too coarse to give a wide band's mean level or filling, and may part one such band into several entries."]}, "r²SCAN, a meta-GGA": {"k_mesh": "4×4×4, shifted off Γ", "spin": "It was started with a moment, and the array's moments are all parallel. An edge's level is the two spins' mean.", "outcome": "It gives no free carriers to the host's bands. The Fermi level lies in a partly filled band of the dopant's own making.", "moment_bohr_magnetons": {"cell": 4.0, "in_the_dopant's_sphere": 3.7, "in_its_neighbours'": -0.05}, "undoped_gap_eV": 2.327, "gap_change_eV": 0.133, "conduction_edge": {"shift_eV": 0.052, "weight_kept_percent": 99, "on_the_dopant_percent": 0.5, "minority_spin_over_majority_eV": 0.021}, "valence_edge": {"shift_eV": -0.081, "weight_kept_percent": 80, "on_the_dopant_percent": 1.6, "split_in_the_majority_spin_between": [{"shift_eV": -0.106, "weight_percent": 80}, {"shift_eV": 1.21, "weight_percent": 16}], "minority_spin_over_majority_eV": 0.05}, "scattering_potential_for_electrons_eV_ang3": 37.0, "impurity_bands_in_the_gap": [{"spin": "majority", "mean_eV": 1.04, "range_eV": [0.84, 1.29], "filled_percent": 67, "on_the_dopant_percent": 54, "on_its_neighbours_percent": 28, "can_hold_electrons": 3}], "dopant's_own_levels": [{"shell": "d", "lies": "in the valence band", "spin": "majority", "mean_eV": -0.45, "range_eV": [-0.66, -0.25], "filled_percent": 100, "on_the_dopant_percent": 33}, {"shell": "d", "lies": "in the gap", "spin": "majority", "mean_eV": 1.03, "range_eV": [0.84, 1.29], "filled_percent": 68, "on_the_dopant_percent": 54}, {"shell": "d", "lies": "in the conduction band", "spin": "minority", "mean_eV": 3.86, "range_eV": [3.59, 4.47], "filled_percent": 0, "on_the_dopant_percent": 76}], "energies_looked_at_eV": [-1.1, 6.0]}, "TASK, a meta-GGA made for band gaps": {"k_mesh": "4×4×4, shifted off Γ", "spin": "It was started with a moment, and the array's moments are all parallel. An edge's level is the two spins' mean.", "outcome": "It gives no free carriers to the host's bands. The Fermi level lies in a partly filled band of the dopant's own making.", "moment_bohr_magnetons": {"cell": 4.0, "in_the_dopant's_sphere": 3.89, "in_its_neighbours'": -0.22}, "undoped_gap_eV": 2.987, "conduction_edge": {"shift_eV": 0.055, "weight_kept_percent": 99, "on_the_dopant_percent": 0.4, "minority_spin_over_majority_eV": 0.033}, "valence_edge": {"note": "It isn't well defined, since the dopant spreads its weight over levels that lie well apart.", "split_in_the_majority_spin_between": [{"shift_eV": -0.116, "weight_percent": 77}, {"shift_eV": 1.116, "weight_percent": 19}]}, "conduction_band_at_the_level_that_one_electron_for_each_dopant_would_reach": {"slope_over_the_undoped_band's": 0.91, "with_only_the_seven_nearest_put_down_to_the_array": 0.9, "with_the_array's_own_slowing": 0.9, "weight_kept_percent": 85, "on_the_dopant_percent": 9.7, "mostly_in_its_shell": "d", "on_the_replaced_atom_when_undoped_percent": 1.0}, "scattering_potential_for_electrons_eV_ang3": 33.0, "impurity_bands_in_the_gap": [{"spin": "majority", "mean_eV": 0.87, "range_eV": [0.63, 1.12], "filled_percent": 67, "on_the_dopant_percent": 49, "on_its_neighbours_percent": 31, "can_hold_electrons": 3}], "dopant's_own_levels": [{"shell": "d", "lies": "in the gap", "spin": "majority", "mean_eV": 0.86, "range_eV": [0.63, 1.12], "filled_percent": 68, "on_the_dopant_percent": 49}, {"shell": "d", "lies": "in the conduction band", "spin": "minority", "mean_eV": 4.67, "range_eV": [4.38, 5.15], "filled_percent": 0, "on_the_dopant_percent": 76}], "energies_looked_at_eV": [-1.2, 6.5]}, "LAK, a meta-GGA made for gaps and bonding": {"k_mesh": "4×4×4, shifted off Γ", "spin": "It was started with a moment, and the array's moments are all parallel. An edge's level is the two spins' mean.", "outcome": "It gives no free carriers to the host's bands. The Fermi level lies in a partly filled band of the dopant's own making.", "moment_bohr_magnetons": {"cell": 4.0, "in_the_dopant's_sphere": 3.72, "in_its_neighbours'": -0.05}, "undoped_gap_eV": 2.704, "gap_change_eV": 0.131, "conduction_edge": {"shift_eV": 0.052, "weight_kept_percent": 99, "on_the_dopant_percent": 0.5, "minority_spin_over_majority_eV": 0.02}, "valence_edge": {"shift_eV": -0.079, "weight_kept_percent": 81, "on_the_dopant_percent": 1.5, "split_in_the_majority_spin_between": [{"shift_eV": -0.103, "weight_percent": 81}, {"shift_eV": 1.261, "weight_percent": 15}], "minority_spin_over_majority_eV": 0.048}, "scattering_potential_for_electrons_eV_ang3": 35.0, "impurity_bands_in_the_gap": [{"spin": "majority", "mean_eV": 1.07, "range_eV": [0.85, 1.34], "filled_percent": 67, "on_the_dopant_percent": 54, "on_its_neighbours_percent": 28, "can_hold_electrons": 3}], "dopant's_own_levels": [{"shell": "d", "lies": "in the valence band", "spin": "majority", "mean_eV": -0.45, "range_eV": [-0.67, -0.27], "filled_percent": 100, "on_the_dopant_percent": 31}, {"shell": "d", "lies": "in the gap", "spin": "majority", "mean_eV": 1.07, "range_eV": [0.85, 1.34], "filled_percent": 67, "on_the_dopant_percent": 54}, {"shell": "d", "lies": "in the conduction band", "spin": "minority", "mean_eV": 4.22, "range_eV": [3.97, 4.81], "filled_percent": 0, "on_the_dopant_percent": 76}], "energies_looked_at_eV": [-1.1, 6.3]}, "agreement": "The methods agree on the number of free carriers. At the undoped lattice the gap widens in HSE06, r²SCAN and LAK."}, "run_times": ["PBEsol relaxation of a doped cell in VASP, 6 runs (72 atoms): 220 to 500 s each on 16 vCPUs (AMD EPYC, Intel Xeon).", "PBEsol relaxation of a doped cell in VASP, 8 runs (32 to 72 atoms): 74 to 283 s each on 8 vCPUs (AMD EPYC).", "r²SCAN relaxation of a doped cell in VASP, 6 runs (32 to 72 atoms): 1,267 to 9,625 s each on 32 vCPUs (AMD EPYC, Intel Xeon).", "r²SCAN relaxation of a doped cell in VASP, 2 runs (32 atoms): 1,031 to 1,082 s each on 16 vCPUs (Intel Xeon).", "r²SCAN stress of the doped cell in VASP (72 atoms): 1,343 s on 32 vCPUs (AMD EPYC).", "r²SCAN stress of the undoped cell in VASP (72 atoms): 1,256 s on 16 vCPUs (AMD EPYC).", "r²SCAN bands of the doped cell in VASP (72 atoms): 1,897 s on 32 vCPUs (AMD EPYC).", "r²SCAN bands of the undoped cell in VASP (72 atoms): 495 s on 32 vCPUs (AMD EPYC).", "TASK bands of the doped cell in VASP (72 atoms): 1,431 s on 32 vCPUs (AMD EPYC).", "TASK bands of the undoped cell in VASP (72 atoms): 586 s on 32 vCPUs (AMD EPYC).", "LAK bands of the doped cell in VASP (72 atoms): 1,280 s on 32 vCPUs (AMD EPYC).", "LAK bands of the undoped cell in VASP (72 atoms): 437 s on 32 vCPUs (AMD EPYC).", "HSE06 bands of the doped cell in VASP (72 atoms): 12,196 s on 32 vCPUs (AMD EPYC).", "HSE06 bands of the undoped cell in VASP (72 atoms): 3,300 s on 32 vCPUs (AMD EPYC)."]}